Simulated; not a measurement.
{"formula": "Ca2Pd5Au5", "space_group": "Pmmm", "property": "electric field gradients and quadrupole couplings", "method": {"name": "r²SCAN", "program": "our DFT code", "known_error": "These runs use's own PAW data, which differ from the ground state's."}, "notes": ["The gradients are for atoms at rest. Vzz is the tensor's principal value of largest size. A coupling is the size of eQVzz/h, for the isotope's tabulated quadrupole moment Q (Stone, IAEA, INDC(NDS)-0833, 2021). A site's number counts its element's sites in the structure's order.", "Spin–orbit coupling is left out, which can move the gradients at and beside Au. In our tests it moved some heavy elements' by next to nothing, and Bi's in Bi₂Se₃ by over half."], "caution": "Some of these results are doubtful; see the notes after them.", "values": {"sites": {"Ca1": {"Vzz_1e21_V_per_m2": 2.37, "asymmetry": 0.39, "isotope": "43Ca", "quadrupole_coupling_size_MHz": 2.34, "highest_NQR_line_MHz": 0.494}, "Ca2": {"Vzz_1e21_V_per_m2": 2.48, "asymmetry": 0.08, "isotope": "43Ca", "quadrupole_coupling_size_MHz": 2.45, "highest_NQR_line_MHz": 0.524}, "Pd1": {"Vzz_1e21_V_per_m2": 5.97, "asymmetry": 0.71, "isotope": "105Pd", "quadrupole_coupling_size_MHz": 95.3, "highest_NQR_line_MHz": 26.4}, "Pd2": {"Vzz_1e21_V_per_m2": 5.71, "asymmetry": 0.83, "isotope": "105Pd", "quadrupole_coupling_size_MHz": 91.1, "highest_NQR_line_MHz": 24.8}, "Au1": {"Vzz_1e21_V_per_m2": -26.8, "asymmetry": 0.78, "Vzz_axis": "along c", "isotope": "197Au", "quadrupole_coupling_size_MHz": 354, "highest_NQR_line_MHz": 194}, "Au2": {"Vzz_1e21_V_per_m2": -24.3, "asymmetry": 0.02, "Vzz_axis": "along a", "isotope": "197Au", "quadrupole_coupling_size_MHz": 321, "highest_NQR_line_MHz": 161}, "Au3": {"Vzz_1e21_V_per_m2": -25.8, "asymmetry": 0.34, "Vzz_axis": "along a", "isotope": "197Au", "quadrupole_coupling_size_MHz": 341, "highest_NQR_line_MHz": 174}}}, "structure": {"cell": {"a": 4.514, "b": 5.418, "c": 9.44}, "sites": [["Ca", "1a", 0, 0, 0], ["Ca", "1g", 0, 0.5, 0.5], ["Pd", "1d", 0.5, 0, 0.5], ["Pd", "4v", 0.5, 0.2494, 0.2518], ["Au", "1f", 0.5, 0.5, 0], ["Au", "2q", 0, 0, 0.3336], ["Au", "2r", 0, 0.5, 0.1745]], "relaxed_in": "r²SCAN", "starting_structure": "a calculated one from the Alexandria database"}, "ground_state": {"method": "r²SCAN", "program": "our DFT code", "energy_above_hull_meV_per_atom": 0, "magnetic_order": "none"}, "notes_on_the_results": {"notes": ["By Löwdin's projections in our DFT code, Au1's d orbitals hold 9.72 electrons, and dxy + dx²−y² − (dxz + dyz)/2 − dz² is +0.05, with z along the axis of Vzz; Au2's d orbitals hold 9.71 electrons, and dxy + dx²−y² − (dxz + dyz)/2 − dz² is +0.05, with z along the axis of Vzz; Au3's d orbitals hold 9.72 electrons, and dxy + dx²−y² − (dxz + dyz)/2 − dz² is +0.04, with z along the axis of Vzz. These counts move charge from anions to cations, so they compare only between sites with like neighbours, and to about 0.03 electron. A positive imbalance makes Vzz more positive, but uneven p orbitals, which aren't counted, often outweigh it.", "The gradient at Pd1 and Pd2 is what is left of large parts that cancel. In our repeats of gradients over 0.3 × 10²¹ V/m² that passed our other checks, our DFT code's and VASP's sizes differed by over a quarter at 3 of 36 sites of Pd.", "The gradient at Au1, Au2 and Au3 is less sure than the known error says. Those of linear gold(I) were 11 to 38% too small, and those of square-planar gold(III) up to 1.9 mm/s off, most of all where the measured one is near zero.", "At Ca1, Ca2, Pd1 and Pd2, a coarser mesh of k-points may change the gradient by up to a quarter, or by 0.04 × 10²¹ V/m² where it is small.", "Where the asymmetry is near 1, Vzz's sign and axis say little."]}, "run_times": {"this_property": ["Our DFT code, r²SCAN single point with electric field gradients (12 atoms, 800 k-points): 95 s on 4 vCPUs (Intel Xeon).", "Our DFT code, r²SCAN single point with electric field gradients on a coarser k-mesh as a check (12 atoms, 392 k-points): 64 s on 4 vCPUs (Intel Xeon).", "Our DFT code, r²SCAN single point (12 atoms, 392 k-points): 17 s on 16 vCPUs (AMD EPYC).", "Together these used 15 vCPU-minutes."]}}